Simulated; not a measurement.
{"formula": "Ta2Cr3Fe", "space_group": "R-3m", "property": "magnetic ground state among collinear orders", "method": {"name": "r²SCAN", "program": "dft", "known_error": "On metals of V to Ni other than oxides and halides in our tests, it told rightly whether a magnet has a net moment or is an antiferromagnet in 82 of 96, made strong magnets' net moments 14% too large on average, and gave moments to 13 of 22 that have no magnetic order. Its competing phases and elements may have used any of our builds. Put on one zero, their energies agreed within 0.13 meV per atom in nine of ten, but about one magnetic run in fifty ended in another state."}, "notes": ["The moments are spins alone, and a site's is that within a sphere whose radius is about 0.4 of its atom's shortest bond.", "The values with spin–orbit coupling rest on a further run, with no atom moved and the spins started along c. All the others leave it out.", "The polarisation is averaged over about 0.1 eV.", "Moments that are too large can reverse the polarisation's sign, as they do in iron.", "r²SCAN puts the magnetic metals Cr, Fe and Co too low in energy beside many of their compounds, so one that has been made can seem unstable, most of all where that element is among its competing phases.", "In our tests r²SCAN made most magnetic metals' net moments too large, a few by over half. A weak moment can be several times too large, and even a large one may not be real."], "caution": "Some of these results are doubtful; see the notes after them.", "structure": {"cell": {"a": 4.804, "c": 12.255}, "sites": [["Ta", "6c", 0, 0, 0.377], ["Cr", "9d", 0.5, 0, 0.5], ["Fe", "3a", 0, 0, 0]], "relaxed_in": "r²SCAN", "starting_structure": "a calculated one from the Alexandria database"}, "values": {"magnetic_order": "ferromagnetic", "kind_of_order_is_decided_in_this_method": true, "net_moment_μB_per_formula_unit": 3.38, "magnetisation_T": 0.48, "site_moments_μB": {"Ta": -0.07, "Cr": 0.42, "Fe": 2.4}, "spin_polarisation_at_fermi_level_percent": 22, "with_spin_orbit": {"sizes_of_spin_moments_μB": {"Cr": 0.43, "Fe": 2.4}, "net_spin_moment_μB_per_formula_unit": 3.46}, "without_it_on_the_same_k_points": {"sizes_of_spin_moments_μB": {"Cr": 0.45, "Fe": 2.41}, "net_spin_moment_μB_per_formula_unit": 3.5}, "list_of_orders": [{"order": "parallel spins", "energy_meV_per_magnetic_atom": 0}, {"order": "spins opposed in 2/3 of the Fe–Fe pairs at 4.80 Å and 1/3 at 4.94 Å", "energy_meV_per_magnetic_atom": 17.8}, {"order": "spins opposed in 2/3 of the Fe–Fe pairs at 4.80 Å and 2/3 at 4.94 Å", "energy_meV_per_magnetic_atom": 88}, {"order": "spins opposed in none of the Fe–Fe pairs at 4.80 Å and all at 4.94 Å", "energy_meV_per_magnetic_atom": 197}]}, "ground_state": {"method": "r²SCAN", "program": "dft", "energy_above_hull_meV_per_atom": 78}, "notes_on_the_results": {"notes": ["By their coarse meshes of k-points, the list's energies can be several meV off.", "This is the lowest state found from 16 collinear starts. The list's distances and energies, per Fe, are from rougher runs with fewer k-points, on the structure relaxed from parallel spins. With the two compared states relaxed and with the full k-points, the best other state lies 16.1 meV per Fe higher. The list leaves out the state without moments, which lies at +458."]}}